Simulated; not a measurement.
{"formula": "ZnGa2Se4", "space_group": "I-4", "property": "point defect", "of": {"defect": "Al on Zn's site"}, "method": {"name": "r²SCAN supercell at one k-point, searched from several starting structures in PBEsol, corrected for its size, and set against HSE06's band edges", "program": "VASP 6.6.1, with our DFT code for the band edges and the permittivity, and pydefect 0.10.1 for the correction", "known_error": "Twenty donors' levels were 0.15 eV from measured ones on average, but the seven deeper than 0.1 eV were 0.4 off and the worst 1.4; formation energies were 0.5 eV off for Schottky and Frenkel pairs, nearly all in halides, and a like calculation of neutral oxygen vacancies was 0.8 eV off."}, "notes": ["Charges from +1 to −1 were calculated, in a supercell of 56 atoms whose images lie 11.1 Å apart. There, at one mean-value k-point, away from Γ, VASP relaxed eleven defect structures with PBEsol, and then, with r²SCAN, the best at each charge that the defect held. A relaxation stops, often at its first step in the second functional, once it is predicted to gain under 4 meV more in the first or 8 meV in the second, and that gain is counted. One that runs out of steps may have up to 50 meV left. The size correction (after Kumagai and Oba) uses a static permittivity of 9.6 to 10.1 by axis.", "The remaining notes are on the crystal's structure and ground state.", "The gap in r²SCAN is typically 20 to 30% too narrow, by our tests."], "caution": "Some of these results are doubtful; see the notes after them.", "values": {"host_band_gap_eV": 2.52, "stable_charges": [1, 0], "transition_levels": [{"charges": "+1/0", "above_valence_band_eV": 2.49, "below_conduction_band_eV": 0.03, "kind": "shallow donor"}], "formation_energy_with_fermi_level_at_valence_band_top_eV": {"+1": -1.31, "0": 1.18, "-1": 3.97}, "formation_energy_with_fermi_level_in_mid_gap_eV": -0.05, "growth_for_these_energies": {"favours_the_defect": "most", "chemical_potentials_from_elements_at_0_K_eV": {"Al": -1.4, "Zn": -1.13}, "in_equilibrium_with": ["solid Ga₇Se₁₀ (structure by analogy)", "solid GaSe from the Materials Project", "solid ZnAl₂Se₄ from the Materials Project"]}}, "structure": {"cell": {"a": 5.569, "c": 10.929}, "sites": [["Zn", "2a", 0, 0, 0], ["Ga", "2b", 0, 0, 0.5], ["Ga", "2c", 0, 0.5, 0.25], ["Se", "8g", 0.2362, 0.257, 0.6322]], "relaxed_in": "r²SCAN", "starting_structure": "a calculated one from the Materials Project"}, "ground_state": {"method": "r²SCAN", "program": "our DFT code", "energy_above_hull_meV_per_atom": 0, "magnetic_order": "none"}, "notes_on_the_results": {"notes": ["Aligned by the mean electrostatic potential, HSE06's valence-band top lies 0.28 eV below r²SCAN's, and its conduction-band bottom 0.21 eV above r²SCAN's, whose gap is 2.02 eV with the supercell's settings. Unless it is said below, a deep level stays put while those edges move, so its depth changes by that edge's shift.", "The level (+1/0) is shallow: no deeper state of its electron was found by a search that began in PBEsol, and a hydrogen-like model with a calculated band mass of 0.18 free-electron masses binds it by roughly 0.026 eV. No negative state was found to be stable in the gap (though the crossing (+1/−1) lies only 0.12 eV inside the conduction band).", "At a charge of +1, it has 4 Se at 2.43 Å, where Zn had 4 Se at 2.47 Å.", "At a charge of −1 it or the atoms near it can rearrange, but the best such structure that was found misses being stable by 0.27 eV where it comes nearest: it has 4 Se at 2.41 to 2.67 Å and 1 Ga at 2.59 Å, where Zn had 4 Se at 2.47 Å, and lies 0.5 Å off the site, and one Ga atom has moved 1.0 Å towards the defect's site.", "At a charge of −1 the extra electrons spread widely from each of the search's usual starting structures that settled in PBEsol, whose conduction band lies too low. So four distorted starting structures were relaxed again at a k-point where that band lies 0.43 eV higher. The lowest structure that kept those electrons localised was relaxed in r²SCAN at the usual k-point, and kept them there too.", "With the Fermi level less than 1.31 eV above the valence-band top its energy is below zero, so it would form until it had pushed the Fermi level back.", "Only the nearest neighbours are listed, so longer bonds may be left out. HSE06 often makes so wide a gap too narrow, by a few tenths of an eV or, in the widest, by over 2 eV, so levels may lie further from one edge or both than is given, and one just inside the true gap may be missed. The edges' error also passes into the formation energies of charged states, and of those with a shallow or localised carrier."]}, "run_times": {"this_property": ["Our DFT code, r²SCAN single point (7 atoms, 4×4×4 k-mesh): 7 s on 4 vCPUs (AMD EPYC).", "Our DFT code, HSE06 single point with band energies (7 atoms, 4×4×4 k-mesh, bands at 2 k-points): 37 s on 16 vCPUs (AMD EPYC).", "Our DFT code, r²SCAN single point with band energies (7 atoms, 128 k-points, bands at 4 k-points): 13 s on 4 vCPUs (AMD EPYC).", "Our DFT code, r²SCAN DFPT Γ-point phonons, permittivity and Born charges with their ground state (7 atoms, 5×5×5 k-mesh, further k-points of its own for the field's response): 41 s on 16 vCPUs (AMD EPYC).", "pydefect, finite-size charge corrections, 12 runs: 2 to 3 s each on 4 vCPUs (AMD EPYC), summing to 29 s.", "Its runs, timed or not, include those on the perfect crystal, and any on an element, but not those behind its hull of competing phases."]}}